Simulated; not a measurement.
{"formula": "CaYAl3O7", "space_group": "P2_1", "property": "effective masses", "method": {"name": "r²SCAN without spin–orbit coupling or phonons, as the bare bands' conductivity masses, averaged over each edge's carriers at 300 K", "program": "The DFT code and BoltzTraP2 26.3.1", "known_error": "We have no test on bands as narrow as its holes', whose masses depend strongly on the functional, and whose real carriers often hop as small polarons, while in our tests the electrons' masses of 12 semiconductors were 8% off HSE06's."}, "notes": ["A carrier's mass is the harmonic mean over directions.", "The distance to the next band is the least at one k-point, among the states within 0.1 eV of the edge.", "Coordinates of k are in the reciprocal axes of the conventional cell.", "The remaining notes are on the crystal's structure and ground state.", "The gap in r²SCAN is typically 20 to 30% too narrow, by our tests."], "caution": "The crystal's structure or ground state is in some doubt; see the notes after the results.", "structure": {"cell": {"a": 5.044, "b": 7.675, "c": 7.693, "beta": 90.68}, "sites": [["Ca", "2a", 0.0224, 0, 0.0817], ["Y", "2a", 0.0063, 0.6798, 0.4053], ["Al", "2a", 0.4621, 0.1967, 0.8902], ["Al", "2a", 0.4545, 0.4851, 0.6027], ["Al", "2a", 0.5007, 0.8398, 0.7414], ["O", "2a", 0.2028, 0.9839, 0.4044], ["O", "2a", 0.1964, 0.6991, 0.1276], ["O", "2a", 0.2769, 0.4216, 0.4126], ["O", "2a", 0.2976, 0.0064, 0.8197], ["O", "2a", 0.3068, 0.3491, 0.7543], ["O", "2a", 0.3019, 0.6874, 0.6325], ["O", "2a", 0.3246, 0.2351, 0.093]], "relaxed_in": "r²SCAN", "starting_structure": "a calculated one from the Materials Project"}, "values": {"electron_mass_mₑ": 0.51, "electron_masses_by_direction_mₑ": {"at 12° from c": 0.49, "along b": 0.5, "at 12° from the normal to the bc plane": 0.56}, "electron_density_of_states_mass_mₑ": 0.5, "effective_density_of_conduction_states_at_300_K_per_cm3": 9e+18, "conduction_bottom_at": "Γ", "distance_to_the_next_conduction_band_eV": 0.94, "hole_mass_mₑ": 9.2, "hole_masses_by_direction_mₑ": {"along a": 3.8, "along b": 27, "along c": 40}, "hole_density_of_states_mass_mₑ": 11, "effective_density_of_valence_states_at_300_K_per_cm3": 9.6e+20, "valence_top_at": "zone-boundary point k = (0.5, 0, 0)", "distance_to_the_next_valence_band_eV": 0.0}, "ground_state": {"method": "r²SCAN", "program": "dft", "energy_above_hull_meV_per_atom": 30, "magnetic_order": "none"}, "notes_on_the_results": {"notes": ["The remaining notes are on the crystal's structure and ground state.", "Learned potentials relaxed some other structures of this formula and put them higher, and DFT didn't calculate them, so one may still be lower."]}, "run_times": {"this_property": ["r²SCAN single point with band energies, 5 runs (24 atoms, 45 k-points): from 19 s (bands at 63 k-points) to 47 s (bands at 320 k-points) on 16 vCPUs (AMD EPYC), summing to 2.6 min.", "BoltzTraP2, band interpolation and Boltzmann transport (24 atoms, 7 bands, 396 irreducible k-points): 9 s on 4 vCPUs (AMD EPYC).", "Together these used 43 vCPU-minutes."]}}